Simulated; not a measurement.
{"formula": "Lu3ScO6", "space_group": "R-3", "property": "point defect", "of": {"defect": "interstitial Sc"}, "method": {"name": "r²SCAN supercell at one k-point, searched from several starting structures in PBEsol, relaxed in VASP, given its energies by single points in our DFT code, corrected for its size, and set against HSE06's band edges", "program": "VASP 6.6.1 for the supercells' structures, with our DFT code for their energies, our DFT code for the band edges and the permittivity, and pydefect 0.10.1 for the correction", "known_error": "This sort of defect wasn't checked systematically, but donors' levels deeper than 0.1 eV were 0.4 eV from measured ones on average, and anion vacancies' 0.6 eV; formation energies were 0.5 eV off for Schottky and Frenkel pairs, nearly all in halides, and a like calculation of neutral oxygen vacancies was 0.8 eV off. All those tests but the oxygen vacancies' had VASP's energies for the supercells, and not our DFT code's. The cells weren't relaxed again in our DFT code, which would usually change the energies only slightly. A capture's relaxation and emission peak are more sensitive to that."}, "notes": ["Charges from +3 to −3 were calculated, in a supercell of 80 atoms whose images lie 10.8 Å apart. There, at one mean-value k-point, away from Γ, VASP relaxed 19 defect structures with PBEsol, and then, with r²SCAN, the best at each charge that the defect held. A relaxation stops, often at its first step in the second functional, once it is predicted to gain under 4 meV more in the first or 8 meV in the second, and that gain is counted. One that runs out of steps may have up to 50 meV left. The size correction (after Kumagai and Oba) uses a static permittivity of 11.4 to 13.1 by axis.", "Where Sc has a partly filled d or f shell, its levels are less sure, since r²SCAN misplaces such a shell.", "The remaining notes are on the crystal's structure and ground state.", "The gap in r²SCAN is typically 20 to 30% too narrow, by our tests."], "structure": {"cell": {"a": 9.266, "c": 10.786}, "sites": [["Lu", "18f", 0.0411, 0.2666, 0.2062], ["Sc", "3a", 0, 0, 0], ["Sc", "3b", 0, 0, 0.5], ["O", "18f", 0.0258, 0.2112, 0.4024], ["O", "18f", 0.0279, 0.1865, 0.8771]], "relaxed_in": "r²SCAN", "starting_structure": "a guess, made by putting other elements into another crystal's structure, and relaxing or resizing it with learned potentials"}, "values": {"host_band_gap_eV": 5.95, "stable_charges": null, "transition_levels": [{"charges": "+3/+2", "above_valence_band_eV": 3.96, "below_conduction_band_eV": 1.99}, {"charges": "+2/+1", "above_valence_band_eV": null, "below_conduction_band_eV": null}, {"charges": "+1/0", "above_valence_band_eV": null, "below_conduction_band_eV": null}, {"charges": "0/-1", "above_valence_band_eV": null, "below_conduction_band_eV": null}], "formation_energy_with_fermi_level_at_valence_band_top_eV": {"+3": -9.67, "+2": -5.71, "+1": -1.29, "0": null, "-1": 9.85, "-2": 16.18, "-3": 22.26}, "formation_energy_with_fermi_level_in_mid_gap_eV": -0.74, "growth_for_these_energies": {"favours_the_defect": "most", "chemical_potentials_from_elements_at_0_K_eV": {"Sc": 0.0}, "in_equilibrium_with": ["elemental Sc"]}, "opposite_growth": {"chemical_potentials_from_elements_at_0_K_eV": {"Sc": -8.0}, "in_equilibrium_with": ["O₂ gas at 1000 K and 1 bar", "solid Lu₂O₃ from the Materials Project"], "adds_to_formation_energy_eV": 8.0}, "unpaired_electrons": {"+3": 0, "+2": 1, "+1": 0, "0": null, "-1": 2}, "capture_of_a_carrier": {"charge_before": 2, "captures": "hole", "zero_phonon_line_eV": 3.96, "relaxation_energy_eV": 1.17, "mean_phonon_energy_meV": 50, "huang_rhys_factor": null, "classical_barrier_to_nonradiative_capture_eV": null, "emission_peak_if_radiative_eV": 2.79, "emission_width_at_300_K_eV": 0.66}}, "ground_state": {"method": "r²SCAN", "program": "our DFT code", "energy_above_hull_meV_per_atom": 0, "magnetic_order": "none"}, "notes_on_the_results": {"notes": ["Aligned by the mean electrostatic potential, HSE06's valence-band top lies 0.88 eV below r²SCAN's, and its conduction-band bottom 0.29 eV above r²SCAN's, whose gap is 4.78 eV with the supercell's settings. Unless it is said below, a deep level stays put while those edges move, so its depth changes by that edge's shift.", "The formation energies and levels are from single points in our DFT code with r²SCAN, at the same k-point, on the structures that VASP relaxed: the perfect cell's and the defect's at charges of +3, +2, +1, 0, −1, −2 and −3. The elements' energies are our DFT code's too, as the chemical potentials are. The structures, the spins, the orbitals that decide which states count and the relaxation that follows a capture are VASP's. So are r²SCAN's own gap and band edges above, and the energy by which the perfect crystal traps a carrier, which therefore compares only roughly with the energies here.", "At a charge of +3, it has 6 O at 2.05 to 2.17 Å. At a charge of +2, with one unpaired electron and 53% of the atoms' spin on one Sc, it has 6 O at 2.05 to 2.22 Å. At a charge of +1, it has 6 O at 2.05 to 2.26 Å, and one Sc atom has moved 0.7 Å away from it. At a charge of 0, with one unpaired electron and 54% of the atoms' spin on one Sc, it has 6 O at 2.09 to 2.29 Å, and one Sc atom has moved 0.7 Å away from it. At a charge of −1, with two unpaired electrons and 42% of the atoms' spin on one Sc, it has 6 O at 2.14 to 2.29 Å.", "At a charge of −3 it or the atoms near it can rearrange, but the best such structure that was found misses being stable by 0.51 eV where it comes nearest: it has 6 O at 2.10 to 2.36 Å.", "At a charge of +2 the defect can capture a hole from the valence-band top, which frees 3.96 eV. The atoms then move, by 3.1 amu^½ Å in mass-weighted distance, and give 1.17 eV to phonons, so the emission peaks at 2.79 eV. Of that relaxation, 0.29 eV is the correction for the cell's size, mostly for the ions' polarisation beyond it. The motion and its forces are only those within the cell. By the forces that set off that motion, the phonons' mean energy is 50 meV. That makes the band 0.57 eV wide at half its height in the cold, and 0.66 eV at 300 K. The classical barrier to capture and the Huang–Rhys factor are too sensitive to the small forces that were left on the initial structure to be given. Any error in HSE06's gap passes into these energies. Stiff modes rule the phonons' mean energy, so a Huang–Rhys factor made from it would be a lower bound. In our tests in GaN, this method's emission peaks were 0.15 to 0.9 eV too low.", "O₂ is taken as no richer than at 1000 K and 1 bar, and all else is at 0 K. With the Fermi level near enough to the valence-band top its energy is below zero, so it would form until it had pushed the Fermi level back.", "At a charge of −2, where it isn't stable, the last carriers may be the band's own, which only so small a cell holds near the defect. The size correction reaches 1.8 eV, so the energy at a charge of +3 is less sure. By this method, the last electron at a charge of −1 is bound hardly more deeply, if at all, than one that traps itself in the perfect crystal, which gains 0.33 eV with its self-interaction avoided. So it may belong or pass to the host, and that charge may not be stable. Each charge's spin was chosen at a k-point that splits degenerate levels, and in PBEsol unless another came close there, so a higher one may be the true one. Only its likeliest places were calculated, so a lower one may have been missed. Only the nearest neighbours are listed, so longer bonds may be left out. HSE06 often makes so wide a gap too narrow, by a few tenths of an eV or, in the widest, by over 2 eV, so levels may lie further from one edge or both than is given, and one just inside the true gap may be missed. The edges' error also passes into the formation energies of charged states, and of those with a shallow or localised carrier.", "At some charges this defect may be lower with a carrier that traps itself beside it, since such a trap wasn't sought at every charge. So the values that this is likeliest to change aren't given, and the others are for the structures that were found."]}, "run_times": {"this_property": ["Our DFT code, r²SCAN single point (20 atoms, 54 k-points): 12 s on 4 vCPUs (AMD EPYC).", "Our DFT code, HSE06 single point (20 atoms, 3×3×3 k-mesh): 44 s on 16 vCPUs (AMD EPYC).", "Our DFT code, r²SCAN single point with band energies (20 atoms, 81 k-points, bands at 4 k-points): 15 s on 4 vCPUs (AMD EPYC).", "Our DFT code, r²SCAN DFPT Γ-point phonons, permittivity and Born charges with their ground state (20 atoms, 54 k-points, further k-points of its own for the field's response): 61 s on 16 vCPUs (AMD EPYC).", "pydefect, finite-size charge corrections, 26 runs: 2 to 3 s each on 4 vCPUs, summing to 58 s.", "Our DFT code, r²SCAN single point, 8 runs (1 k-point): from 63 s (81 atoms, charged cell) to 4.3 min (81 atoms, spin-polarised, charged cell) on 4 vCPUs (Intel Xeon), summing to 16 min.", "Its runs, timed or not, include those on the perfect crystal, and any on an element, but not those behind its hull of competing phases."]}}